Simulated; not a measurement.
{"formula": "Pb2(AsF6)(HF2)F2", "space_group": "P-1", "property": "effective masses", "method": {"name": "r²SCAN+rVV10 without spin–orbit coupling or phonons, as the bare bands' conductivity masses, averaged over each edge's carriers at 300 K", "program": "The DFT code and BoltzTraP2 26.3.1", "known_error": "We have no test on bands as narrow as its holes', whose masses depend strongly on the functional, and whose real carriers often hop as small polarons, while in our tests the electrons' masses of 12 semiconductors were 8% off HSE06's."}, "notes": ["A carrier's mass is the harmonic mean over directions.", "The distance to the next band is the least at one k-point, among the states within 0.1 eV of the edge.", "Spin–orbit coupling on its heavy atoms can change the masses markedly.", "Coordinates of k are in the reciprocal axes of the conventional cell.", "The remaining notes are on the crystal's structure and ground state.", "Without spin–orbit coupling, the gap in r²SCAN+rVV10 of a halide of Tl or Pb is typically about 10% too narrow."], "caution": "Some of these results are doubtful; see the notes after them.", "structure": {"cell": {"a": 4.566, "b": 4.736, "c": 8.879, "alpha": 86.21, "beta": 76.53, "gamma": 81.61}, "sites": [["Pb", "2i", 0.3288, 0.5296, 0.3137], ["As", "1a", 0, 0, 0], ["H", "1f", 0.5, 0, 0.5], ["F", "2i", 0.0743, 0.1092, 0.1692], ["F", "2i", 0.161, 0.2824, 0.8932], ["F", "2i", 0.2133, 0.52, 0.5823], ["F", "2i", 0.3487, 0.7849, 0.9617], ["F", "2i", 0.3969, 0.0264, 0.3942]], "relaxed_in": "r²SCAN+rVV10", "starting_structure": "a calculated one from the Open Quantum Materials Database"}, "values": {"electron_mass_mₑ": 2.6, "electron_masses_by_direction_mₑ": {"at 10° from [1−10]": 1.6, "at 12° from [110]": 2.3, "normal to the ab plane": 20}, "electron_mass_within_layers_mₑ": 1.9, "electron_density_of_states_mass_mₑ": 3.8, "effective_density_of_conduction_states_at_300_K_per_cm3": 1.8e+20, "conduction_bottom_at": "zone-boundary point k = (0, 0, 0.5)", "distance_to_the_next_conduction_band_eV": 1.36, "hole_mass_mₑ": 3.2, "hole_masses_by_direction_mₑ": {"at 13° from [110]": 2.2, "at 31° from [1−1−1]": 3.0, "at 8° from [1−11]": 5.9}, "hole_mass_within_layers_mₑ": 2.8, "hole_density_of_states_mass_mₑ": 3.1, "effective_density_of_valence_states_at_300_K_per_cm3": 1.4e+20, "valence_top_at": "zone-boundary point k = (0, 0.5, 0)", "distance_to_the_next_valence_band_eV": 0.26}, "ground_state": {"method": "r²SCAN+rVV10", "program": "dft", "energy_above_hull_meV_per_atom": 0, "magnetic_order": "none"}, "notes_on_the_results": {"notes": ["With spin–orbit coupling the conduction bottom is at Γ, so the electrons' masses may differ from these."]}, "run_times": {"this_property": ["r²SCAN+rVV10 single point with band energies, 5 runs (14 atoms, 50 k-points): from 9 s (bands at 54 k-points) to 20 s (bands at 320 k-points) on 16 vCPUs, summing to 72 s.", "BoltzTraP2, band interpolation and Boltzmann transport (14 atoms, 3 bands, 472 irreducible k-points): 13 s on 4 vCPUs (Intel Xeon).", "Together these used 20 vCPU-minutes."]}}